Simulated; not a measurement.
{"series": "Wet etching of Si(OH)₃–SiH₂CH₃, with 3 further water molecules", "what_changes": "the etchant", "about": "These values are gathered from the members' own records, and the series may have further members that aren't given here. A pair of members is compared in the methods that have both. The methods disagree on it if two put it in opposite orders, each by more than any stated margin, and it's otherwise too close to tell if one is within that margin. Signs are counted likewise. A percentage is null where the mean size is within the margin. Agreement between methods doesn't show that they're right.", "quantities": [{"quantity": "the free-energy barrier at 25 °C, in kJ/mol, as the largest rise from the separate reactants, their complex or an intermediate", "methods_and_checks": ["Each cluster is a free molecule, whose name gives the bond that breaks after a dash, or as atoms 1 and 2 of its SMILES, and one step's rate isn't a film's etch rate. The functionals' values are def2-TZVPD single points by PySCF 2.15.1, in SMD water unless another continuum is named, on B3LYP-D4's structures, which a learned potential proposed, and with B3LYP-D4's vibrations. Any CCSD(T) is Psi4 1.11's DLPNO, with MP2's correction to the basis limit and ωB97M-V's solvation. The separate reactants are the cluster alone, and the etchant with its waters, each at 1 mol/L but for water, which is pure. Every method's barrier is along the path whose top is the lowest found by ωB97M-V, though it may start from a minimum beside that path, and every method's highest free energy is on that same path, which needn't be the lowest by the other methods. These calculations missed their check against measurements. ωB97M-V's barriers are 13 kJ/mol (17%) off on average for molecules in water, and order 49 of 53 clearly different pairs rightly, but its differences are about as far off as the measured ones are large. Against films' etch rates it's 27 kJ/mol (30%) off for Si, Ge and their compounds, and 44 (54%) too low for metals' oxides. It orders only 24 of 35 clear pairs of films rightly, and wrongly makes nitride faster than silica in dilute HF, and Ge slower than Si in H₂O₂.", {"for": ["OH⁻"], "about": "Water's own path also runs in such a bath, so a barrier above water's doesn't mean that this etchant slows the step."}, {"for": ["H₂O₂, as an oxidant", "HO₂⁻, as an oxidant", "peracetic acid, as an oxidant"], "about": "In our oxidations by peroxides, ωB97M-V is on average 14 kJ/mol (about 12% of the barrier) above CCSD(T) at 100 highest saddles whose O–O is over 1.7 Å, by up to 49, but on average level with it at 292 shorter ones. So a barrier with a long O–O is probably too high, and its choice between two mechanisms with unlike O–O lengths is unreliable."}, {"for": ["H₂O₂, as an oxidant", "HO₂⁻, as an oxidant", "peracetic acid, as an oxidant"], "about": "The products' complex is the lowest oxidised form that was found, which may lie further steps beyond the last saddle."}], "members": [{"member": "water", "note": "Associative.", "ωB97M-V": 122.5, "PBE0-D3(BJ)": 120.2, "r²SCAN-D4": 115.6, "LC-ωPBE-D3(BJ)": 139.6, "CCSD(T)": 135.6, "ωB97M-V in C-PCM": 130.2}, {"member": "OH⁻", "note": "Associative. Its record lists a doubt.", "ωB97M-V": 47.2, "PBE0-D3(BJ)": 56.7, "r²SCAN-D4": 58.4, "LC-ωPBE-D3(BJ)": 62.8, "CCSD(T)": 53.3, "ωB97M-V in C-PCM": 43.5}, {"member": "HF", "note": "Associative.", "ωB97M-V": 102.5, "PBE0-D3(BJ)": 103.0, "r²SCAN-D4": 97.0, "LC-ωPBE-D3(BJ)": 121.5, "CCSD(T)": 112.5, "ωB97M-V in C-PCM": 111.0}, {"member": "F⁻", "note": "Associative.", "ωB97M-V": 73.9, "PBE0-D3(BJ)": 78.0, "r²SCAN-D4": 72.6, "LC-ωPBE-D3(BJ)": 99.3, "CCSD(T)": 80.1, "ωB97M-V in C-PCM": 64.6}, {"member": "HF₂⁻", "note": "Associative.", "ωB97M-V": 94.5, "PBE0-D3(BJ)": 94.9, "r²SCAN-D4": 88.3, "LC-ωPBE-D3(BJ)": 119.4, "ωB97M-V in C-PCM": 88.2}, {"member": "H₂O₂, as an oxidant", "note": "Oxidation in several steps.", "ωB97M-V": 104.8, "PBE0-D3(BJ)": 91.0, "r²SCAN-D4": 66.6, "LC-ωPBE-D3(BJ)": 126.5, "ωB97M-V in C-PCM": 101.9}, {"member": "HO₂⁻, as an oxidant", "note": "Oxidation in several steps.", "ωB97M-V": 42.3, "PBE0-D3(BJ)": 47.3, "r²SCAN-D4": 40.6, "LC-ωPBE-D3(BJ)": 68.8, "ωB97M-V in C-PCM": 37.4}, {"member": "peracetic acid, as an oxidant", "note": "Oxidation in several steps.", "ωB97M-V": 73.8, "PBE0-D3(BJ)": 72.4, "r²SCAN-D4": 63.4, "LC-ωPBE-D3(BJ)": 90.9, "ωB97M-V in C-PCM": 78.5}], "agreement": {"margin": 4.0, "all methods": {"on_each_member's_sign": {"agree": 8, "disagree": 0}, "on_each_pair's_order": {"agree": 21, "disagree": 5, "too_close_to_tell": 2}}, "PBE0-D3(BJ) against ωB97M-V": {"on_each_member's_sign": {"agree": 8, "disagree": 0}, "on_each_pair's_order": {"agree": 25, "disagree": 0, "too_close_to_tell": 3}, "mean_difference": 0.25, "mean_absolute_difference_as_percent_of_the_mean_size": 5.6, "mean_absolute_difference_in_changes_between_members_as_percent_of_their_mean_size": 22.6}, "r²SCAN-D4 against ωB97M-V": {"on_each_member's_sign": {"agree": 8, "disagree": 0}, "on_each_pair's_order": {"agree": 23, "disagree": 2, "too_close_to_tell": 3}, "mean_difference": -7.38, "mean_absolute_difference_as_percent_of_the_mean_size": 12.3, "mean_absolute_difference_in_changes_between_members_as_percent_of_their_mean_size": 42.6}, "LC-ωPBE-D3(BJ) against ωB97M-V": {"on_each_member's_sign": {"agree": 8, "disagree": 0}, "on_each_pair's_order": {"agree": 24, "disagree": 1, "too_close_to_tell": 3}, "mean_difference": 20.9, "mean_absolute_difference_as_percent_of_the_mean_size": 25.3, "mean_absolute_difference_in_changes_between_members_as_percent_of_their_mean_size": 15.1}, "ωB97M-V in C-PCM against ωB97M-V": {"on_each_member's_sign": {"agree": 8, "disagree": 0}, "on_each_pair's_order": {"agree": 26, "disagree": 0, "too_close_to_tell": 2}, "mean_difference": -0.775, "mean_absolute_difference_as_percent_of_the_mean_size": 7.3, "mean_absolute_difference_in_changes_between_members_as_percent_of_their_mean_size": 23.4}, "CCSD(T) against ωB97M-V": {"on_each_member's_sign": {"agree": 4, "disagree": 0}, "on_each_pair's_order": {"agree": 6, "disagree": 0}, "mean_difference": 8.85, "mean_absolute_difference_as_percent_of_the_mean_size": 10.2, "mean_absolute_difference_in_changes_between_members_as_percent_of_their_mean_size": 9.7}}}, {"quantity": "the path's highest free energy above the separate reactants at 25 °C, in kJ/mol", "methods_and_checks": ["Each cluster is a free molecule, whose name gives the bond that breaks after a dash, or as atoms 1 and 2 of its SMILES, and one step's rate isn't a film's etch rate. The functionals' values are def2-TZVPD single points by PySCF 2.15.1, in SMD water unless another continuum is named, on B3LYP-D4's structures, which a learned potential proposed, and with B3LYP-D4's vibrations. Any CCSD(T) is Psi4 1.11's DLPNO, with MP2's correction to the basis limit and ωB97M-V's solvation. The separate reactants are the cluster alone, and the etchant with its waters, each at 1 mol/L but for water, which is pure. Every method's barrier is along the path whose top is the lowest found by ωB97M-V, though it may start from a minimum beside that path, and every method's highest free energy is on that same path, which needn't be the lowest by the other methods. These calculations missed their check against measurements. ωB97M-V's barriers are 13 kJ/mol (17%) off on average for molecules in water, and order 49 of 53 clearly different pairs rightly, but its differences are about as far off as the measured ones are large. Against films' etch rates it's 27 kJ/mol (30%) off for Si, Ge and their compounds, and 44 (54%) too low for metals' oxides. It orders only 24 of 35 clear pairs of films rightly, and wrongly makes nitride faster than silica in dilute HF, and Ge slower than Si in H₂O₂.", {"for": ["OH⁻"], "about": "Water's own path also runs in such a bath, so a barrier above water's doesn't mean that this etchant slows the step."}, {"for": ["H₂O₂, as an oxidant", "HO₂⁻, as an oxidant", "peracetic acid, as an oxidant"], "about": "In our oxidations by peroxides, ωB97M-V is on average 14 kJ/mol (about 12% of the barrier) above CCSD(T) at 100 highest saddles whose O–O is over 1.7 Å, by up to 49, but on average level with it at 292 shorter ones. So a barrier with a long O–O is probably too high, and its choice between two mechanisms with unlike O–O lengths is unreliable."}, {"for": ["H₂O₂, as an oxidant", "HO₂⁻, as an oxidant", "peracetic acid, as an oxidant"], "about": "The products' complex is the lowest oxidised form that was found, which may lie further steps beyond the last saddle."}], "members": [{"member": "water", "ωB97M-V": 122.5, "PBE0-D3(BJ)": 120.2, "r²SCAN-D4": 115.6, "LC-ωPBE-D3(BJ)": 139.6, "CCSD(T)": 135.6, "ωB97M-V in C-PCM": 130.2}, {"member": "OH⁻", "ωB97M-V": 38.5, "PBE0-D3(BJ)": 44.8, "r²SCAN-D4": 42.6, "LC-ωPBE-D3(BJ)": 59.7, "CCSD(T)": 43.3, "ωB97M-V in C-PCM": 31.3}, {"member": "HF", "ωB97M-V": 102.5, "PBE0-D3(BJ)": 103.0, "r²SCAN-D4": 97.0, "LC-ωPBE-D3(BJ)": 121.5, "CCSD(T)": 112.5, "ωB97M-V in C-PCM": 111.0}, {"member": "F⁻", "ωB97M-V": 73.9, "PBE0-D3(BJ)": 78.0, "r²SCAN-D4": 72.6, "LC-ωPBE-D3(BJ)": 99.3, "CCSD(T)": 80.1, "ωB97M-V in C-PCM": 64.6}, {"member": "HF₂⁻", "ωB97M-V": 94.5, "PBE0-D3(BJ)": 94.9, "r²SCAN-D4": 88.3, "LC-ωPBE-D3(BJ)": 119.4, "ωB97M-V in C-PCM": 88.2}, {"member": "H₂O₂, as an oxidant", "ωB97M-V": 104.8, "PBE0-D3(BJ)": 91.0, "r²SCAN-D4": 66.6, "LC-ωPBE-D3(BJ)": 126.5, "ωB97M-V in C-PCM": 101.9}, {"member": "HO₂⁻, as an oxidant", "ωB97M-V": 42.3, "PBE0-D3(BJ)": 44.2, "r²SCAN-D4": 34.0, "LC-ωPBE-D3(BJ)": 68.8, "ωB97M-V in C-PCM": 33.9}, {"member": "peracetic acid, as an oxidant", "ωB97M-V": 73.8, "PBE0-D3(BJ)": 72.4, "r²SCAN-D4": 63.4, "LC-ωPBE-D3(BJ)": 90.9, "ωB97M-V in C-PCM": 78.5}], "agreement": {"margin": 4.0, "all methods": {"on_each_member's_sign": {"agree": 8, "disagree": 0}, "on_each_pair's_order": {"agree": 21, "disagree": 5, "too_close_to_tell": 2}}, "PBE0-D3(BJ) against ωB97M-V": {"on_each_member's_sign": {"agree": 8, "disagree": 0}, "on_each_pair's_order": {"agree": 24, "disagree": 0, "too_close_to_tell": 4}, "mean_difference": -0.537, "mean_absolute_difference_as_percent_of_the_mean_size": 4.7, "mean_absolute_difference_in_changes_between_members_as_percent_of_their_mean_size": 18.1}, "r²SCAN-D4 against ωB97M-V": {"on_each_member's_sign": {"agree": 8, "disagree": 0}, "on_each_pair's_order": {"agree": 22, "disagree": 2, "too_close_to_tell": 4}, "mean_difference": -9.09, "mean_absolute_difference_as_percent_of_the_mean_size": 12.4, "mean_absolute_difference_in_changes_between_members_as_percent_of_their_mean_size": 34.8}, "LC-ωPBE-D3(BJ) against ωB97M-V": {"on_each_member's_sign": {"agree": 8, "disagree": 0}, "on_each_pair's_order": {"agree": 24, "disagree": 0, "too_close_to_tell": 4}, "mean_difference": 21.6, "mean_absolute_difference_as_percent_of_the_mean_size": 26.5, "mean_absolute_difference_in_changes_between_members_as_percent_of_their_mean_size": 12.5}, "ωB97M-V in C-PCM against ωB97M-V": {"on_each_member's_sign": {"agree": 8, "disagree": 0}, "on_each_pair's_order": {"agree": 25, "disagree": 0, "too_close_to_tell": 3}, "mean_difference": -1.65, "mean_absolute_difference_as_percent_of_the_mean_size": 8.4, "mean_absolute_difference_in_changes_between_members_as_percent_of_their_mean_size": 24.2}, "CCSD(T) against ωB97M-V": {"on_each_member's_sign": {"agree": 4, "disagree": 0}, "on_each_pair's_order": {"agree": 6, "disagree": 0}, "mean_difference": 8.52, "mean_absolute_difference_as_percent_of_the_mean_size": 10.1, "mean_absolute_difference_in_changes_between_members_as_percent_of_their_mean_size": 10.2}}}, {"quantity": "the free energy of the whole reaction with the neutral reagent, between separate molecules with no explicit water at 25 °C, in kJ/mol", "methods_and_checks": ["Each cluster is a free molecule, whose name gives the bond that breaks after a dash, or as atoms 1 and 2 of its SMILES, and one step's rate isn't a film's etch rate. The functionals' values are def2-TZVPD single points by PySCF 2.15.1, in SMD water unless another continuum is named, on B3LYP-D4's structures, which a learned potential proposed, and with B3LYP-D4's vibrations. Any CCSD(T) is Psi4 1.11's DLPNO, with MP2's correction to the basis limit and ωB97M-V's solvation. The separate reactants are the cluster alone, and the etchant with its waters, each at 1 mol/L but for water, which is pure.", "Against eight measured equilibria, ωB97M-V's net reactions are 28 kJ/mol (109%) too favourable for the four in which HF replaces a borate's OH, and 6 (47%) off on average for the rest.", {"for": ["HF"], "about": "Against the NBS tables (Wagman et al., J. Phys. Chem. Ref. Data 11, Suppl. 2, 1982), ωB97M-V in SMD hydrates a lone HF 14 kJ/mol (43%) too weakly, and a water 4 kJ/mol (16%) too strongly, which by itself makes the side with HF too high."}], "members": [{"member": "water", "ωB97M-V": -133.1, "PBE0-D3(BJ)": -113.4, "r²SCAN-D4": -128.6, "LC-ωPBE-D3(BJ)": -118.9, "CCSD(T)": -129.7, "ωB97M-V in C-PCM": -137.5}, {"member": "HF", "ωB97M-V": -167.3, "PBE0-D3(BJ)": -146.3, "r²SCAN-D4": -164.8, "LC-ωPBE-D3(BJ)": -151.9, "CCSD(T)": -164.8, "ωB97M-V in C-PCM": -169.3}, {"member": "H₂O₂, as an oxidant", "ωB97M-V": -559.7, "PBE0-D3(BJ)": -533.7, "r²SCAN-D4": -550.0, "LC-ωPBE-D3(BJ)": -548.1, "CCSD(T)": -569.9, "ωB97M-V in C-PCM": -561.1}, {"member": "peracetic acid, as an oxidant", "ωB97M-V": -563.1, "PBE0-D3(BJ)": -534.7, "r²SCAN-D4": -543.9, "LC-ωPBE-D3(BJ)": -552.5, "CCSD(T)": -570.5, "ωB97M-V in C-PCM": -562.5}], "agreement": {"margin": 4.0, "all methods": {"on_each_member's_sign": {"agree": 4, "disagree": 0}, "on_each_pair's_order": {"agree": 5, "disagree": 1}}, "PBE0-D3(BJ) against ωB97M-V": {"on_each_member's_sign": {"agree": 4, "disagree": 0}, "on_each_pair's_order": {"agree": 5, "disagree": 0, "too_close_to_tell": 1}, "mean_difference": 23.8, "mean_absolute_difference_as_percent_of_the_mean_size": 6.7, "mean_absolute_difference_in_changes_between_members_as_percent_of_their_mean_size": 1.8}, "r²SCAN-D4 against ωB97M-V": {"on_each_member's_sign": {"agree": 4, "disagree": 0}, "on_each_pair's_order": {"agree": 5, "disagree": 0, "too_close_to_tell": 1}, "mean_difference": 8.98, "mean_absolute_difference_as_percent_of_the_mean_size": 2.5, "mean_absolute_difference_in_changes_between_members_as_percent_of_their_mean_size": 3.3}, "LC-ωPBE-D3(BJ) against ωB97M-V": {"on_each_member's_sign": {"agree": 4, "disagree": 0}, "on_each_pair's_order": {"agree": 5, "disagree": 0, "too_close_to_tell": 1}, "mean_difference": 13.0, "mean_absolute_difference_as_percent_of_the_mean_size": 3.6, "mean_absolute_difference_in_changes_between_members_as_percent_of_their_mean_size": 1.0}, "CCSD(T) against ωB97M-V": {"on_each_member's_sign": {"agree": 4, "disagree": 0}, "on_each_pair's_order": {"agree": 5, "disagree": 0, "too_close_to_tell": 1}, "mean_difference": -2.92, "mean_absolute_difference_as_percent_of_the_mean_size": 1.7, "mean_absolute_difference_in_changes_between_members_as_percent_of_their_mean_size": 3.0}, "ωB97M-V in C-PCM against ωB97M-V": {"on_each_member's_sign": {"agree": 4, "disagree": 0}, "on_each_pair's_order": {"agree": 5, "disagree": 0, "too_close_to_tell": 1}, "mean_difference": -1.8, "mean_absolute_difference_as_percent_of_the_mean_size": 0.6, "mean_absolute_difference_in_changes_between_members_as_percent_of_their_mean_size": 0.9}}}]}